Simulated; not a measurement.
{"formula": "Pb2HgF6", "space_group": "Immm", "property": "relaxed structure and formation energy", "method": {"name": "r²SCAN", "program": "dft", "known_error": "On oxides and halides in our tests, it missed measured formation enthalpies by 0.07 eV per atom and volumes by 1% on average. Its competing phases and elements may have used any of our builds. Put on one zero, their energies agreed within 0.13 meV per atom in nine of ten, but about one magnetic run in fifty ended in another state."}, "notes": ["A learned potential took the relaxation's first steps, and DFT finished it. No distortion of lower symmetry was looked for, except any that an order of spins or orbitals brings, so the crystal may be unstable against one.", "The values with spin–orbit coupling rest on a further run, with no atom moved. All the others leave it out. In our tests on four compounds of Pb, formation energies lay 0.12 eV per atom below measured enthalpies on average without the coupling, and 0.03 below with it.", "The hull is built from a list of measured and predicted phases of these elements, in the same method. Most of those were relaxed by a learned potential and then loosely by DFT, which in a few left the potential's cell as it was.", "Without spin–orbit coupling, which lowers free atoms of Tl, Pb, Bi and Po, the cohesive energy is too high.", "A label such as F1 counts that element's sites, in the structure's order.", "The formation energy is relative to fcc Pb, solid Hg and F₂ molecules.", "Without spin–orbit coupling, the gap in r²SCAN of a halide of Tl or Pb is typically about 10% too narrow."], "structure": {"cell": {"a": 4.129, "b": 5.779, "c": 12.221}, "sites": [["Pb", "4i", 0, 0, 0.3372], ["Hg", "2a", 0, 0, 0], ["F", "4h", 0, 0.2595, 0.5], ["F", "8l", 0, 0.2432, 0.1577]], "relaxed_in": "r²SCAN", "before_relaxation": {"source": "a calculated one from the Alexandria database", "space_group": "Immm", "cell": {"a": 4.186, "b": 5.864, "c": 12.393}, "sites": [["Pb", "4i", 0, 0, 0.3369], ["Hg", "2a", 0, 0, 0], ["F", "4h", 0, 0.2581, 0.5], ["F", "8l", 0, 0.2441, 0.1592]]}}, "values": {"formation_energy_eV_per_atom": -2.246, "energy_above_hull_meV_per_atom": 0, "cohesive_energy_eV_per_atom": 3.51, "band_gap_eV": 3.18, "gap_is_direct": false, "least_direct_gap_eV": 3.39, "density_g_per_cm3": 8.3, "volume_Å3_per_atom": 16.2, "magnetic_order": "none", "formation_energy_with_spin_orbit_eV_per_atom": -2.152, "band_gap_with_spin_orbit_eV": 3.11, "least_direct_gap_with_spin_orbit_eV": 3.32, "dimensions_of_bonding": 3, "is_polar": false, "nearest_neighbours_Å": {"Hg–F": 2.39, "Pb–F": 2.49}, "neighbours": {"Pb": "8 F (2 at 2.49, 4 at 2.54 and 2 at 2.61 Å) [PbF₈ cube]", "Hg": "8 F (4 at 2.39 and 4 at 2.49 Å) [HgF₈ cube]", "F1": "2 Hg at 2.49 Å and 2 Pb at 2.49 Å", "F2": "1 Hg at 2.39 Å and 3 Pb (2 at 2.54 and 1 at 2.61 Å)"}, "shortest_distances_of_other_pairs_Å": {"Pb–Pb": 3.98}, "lowest_mixture_of_other_formulas": [{"formula": "PbHgF4", "space_group": "Fddd", "share_of_atoms": 0.667, "formation_energy_eV_per_atom": -2.089, "structure_is_from": "Alexandria"}, {"formula": "PbF2", "space_group": "Fm-3m", "share_of_atoms": 0.333, "formation_energy_eV_per_atom": -2.557, "structure_is_from": "the Materials Project"}], "energy_above_that_mixture_meV_per_atom": 0}, "notes_on_the_results": {"notes": ["Through its 8 F, Pb shares edges with 7 Pb and 5 Hg. Through its 8 F, Hg shares edges with 10 Pb and 2 Hg.", "Another structure of this formula, one from our own calculations in space group P-3, lies 2 meV per atom below the crystal, which counts as a tie, and its volume is about 7% smaller.", "The relaxed crystal is itself among the listed phases, one from Alexandria.", "No moments survive from a start with parallel spins.", "The band gap is indirect, from the zone-boundary point k = (0.5, 0.5, 0) to a point near k = (0, 0.37, 1). The least direct gap lies at a point near k = (0, 0.52, 0). Here k is in the reciprocal axes of the conventional cell."]}, "run_times": {"relaxation_and_ground_state": ["The learned potential PET-MAD, first guess at the structure, which DFT may not use (9 atoms): 13 s on 4 vCPUs (AMD EPYC).", "r²SCAN single point, 2 runs (9 atoms): 6 s (48 k-points) and 8 s (64 k-points, spin-polarised) on 4 vCPUs (Intel Xeon).", "r²SCAN relaxation (9 atoms, 64 k-points, 6 steps): 11 s on 4 vCPUs (Intel Xeon).", "r²SCAN relaxation (9 atoms, 243 k-points, 2 steps): 5 s on 16 vCPUs (AMD EPYC).", "r²SCAN single point with band energies, 2 runs (9 atoms, 64 k-points): 9 s (bands at 44 k-points) and 12 s (bands at 93 k-points) on 4 vCPUs (Intel Xeon).", "r²SCAN+SOC single point with band energies (9 atoms, 48 k-points, bands at 13 k-points): 13 s on 4 vCPUs (Intel Xeon).", "Together these used 6.1 vCPU-minutes."]}}